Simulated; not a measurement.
{"formula": "ZrIn2", "space_group": "I4_1/amd", "property": "surface energy and work function", "of": {"face": "(1 1 6)", "termination": "ZrIn2, with ZrIn2 at 2.57 Å beneath it as cut"}, "method": {"name": "r²SCAN on a slab", "program": "dft", "known_error": "In our r²SCAN tests, work functions were 0.2 eV too low on average and up to 0.7 (37 faces of 16 crystals), and five elements' mean surface energies within 21% of measurement; compounds' are untested."}, "notes": ["The surface stress is rough: in our test on one face of a metal, it went from 0.8 to 1.9 N/m with the mesh and the thickness.", "The cut breaks 19.4 Zr–In (3.04 to 3.20 Å), 13.6 In–In (2.99 to 3.27 Å) and 1.9 Zr–Zr (3.42 Å) bonds per nm², for the two new faces together.", "The slab is bare and stoichiometric. A learned potential (PET-OMat) chose its cut and starting positions, from which r²SCAN relaxed it. A reconstruction may have been missed, and no other thickness was tried."], "structure": {"origin_choice": 2, "cell": {"a": 4.406, "c": 27.369}, "sites": [["Zr", "8e", 0, 0.25, 0.2979], ["In", "8e", 0, 0.25, 0.1246], ["In", "8e", 0, 0.25, 0.787]], "relaxed_in": "r²SCAN", "starting_structure": "a calculated one from the Materials Project", "slab": {"atoms": 48, "thickness_A": 10.3, "surface_cell": {"a": 6.23, "b": 16.57, "gamma": 90.0}}}, "values": {"surface_energy_J_per_m2": 0.96, "work_function_eV": 4.21, "tensile_surface_stress_averaged_over_directions_N_per_m": 2.2, "outer_atoms_move_out_from_slab_middle_A": {"Zr": -0.18, "In": {"least": 0.18, "greatest": 0.29}}}, "ground_state": {"method": "r²SCAN", "program": "dft", "energy_above_hull_meV_per_atom": 0, "magnetic_order": "none"}, "run_times": {"this_property": ["The learned potential PET-OMat, first guess at the structure, which DFT may not use (12 atoms): 14 s on 4 vCPUs (AMD EPYC).", "The learned potential PET-OMat, screening and relaxations of candidate slabs, 3 runs (at most 112 atoms): from 32 s (1 face) to 2.0 min (14 faces) on 16 vCPUs, summing to 3.5 min.", "r²SCAN relaxation in a fixed cell (48 atoms, 18 k-points, cell with vacuum, 5 steps): 4 s on one H100 GPU.", "r²SCAN single point, 2 runs: 2.0 min (12 atoms, 845 k-points) and 2.9 min (48 atoms, 36 k-points, cell with vacuum) on 4 vCPUs (Intel Xeon).", "r²SCAN single point (12 atoms, 936 k-points): 5 s on one H100 GPU.", "r²SCAN relaxation in a fixed cell, 2 runs (cell with vacuum): 11 s (12 atoms, 81 k-points, 4 steps) and 72 s (36 atoms, 27 k-points, 6 steps) on 16 vCPUs (AMD EPYC).", "r²SCAN single point, 3 runs: from 14 s (12 atoms, 169 k-points, cell with vacuum) to 66 s (36 atoms, 52 k-points, cell with vacuum) on 16 vCPUs (AMD EPYC), summing to 1.8 min.", "Together these used 2.1 vCPU-hours and 9 s of an H100.", "These runs were for 3 cuts of its faces together."]}}